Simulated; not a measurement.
{"formula": "C6H12PN3", "space_group": "R3m", "property": "spin–orbit splittings at the band edges", "method": {"name": "r²SCAN with spin–orbit coupling", "program": "dft", "known_error": "In our tests on 11 semiconductors with no atom heavier than tellurium, r²SCAN's split-off energies were typically 5% under the measured ones (in Carrier and Wei, arXiv:cond-mat/0403409), while its gaps are usually too narrow, and its spin splittings have had only one test against measurement (Sakano et al., arXiv:1205.3005)."}, "notes": ["The bands, and so the gap, were made self-consistent with spin–orbit coupling, with no atom moved.", "Coordinates of k are in the reciprocal axes of the conventional cell.", "The remaining notes are on the crystal's structure and ground state.", "In a crystal of molecules, the gap in r²SCAN+rVV10 was typically 35 to 45% narrower than by G₀W₀ in our tests."], "structure": {"cell": {"a": 9.339, "c": 6.889}, "sites": [["C", "9b", 0.0847, 0.9153, 0], ["C", "9b", 0.2343, 0.7657, 0.3906], ["H", "9b", 0.0841, 0.9159, 0.1589], ["H", "9b", 0.1486, 0.8514, 0.9472], ["H", "18c", 0.1038, 0.3982, 0.3496], ["P", "3a", 0, 0, 0.582], ["N", "9b", 0.2456, 0.7544, 0.6018]], "relaxed_in": "r²SCAN+rVV10", "starting_structure": "a measured one from the Crystallography Open Database"}, "values": {"r²SCAN_gap_without_the_coupling_eV": 4.13, "r²SCAN_gap_with_the_coupling_eV": 4.13, "valence_top_at": "zone-boundary point k = (0, 1, 0.5)", "conduction_bottom_at": "zone-boundary point k = (0.5, 0, 0.5)", "valence_spin_splitting_meV": 0, "valence_spin_splitting_coefficient_α_eV_Å": "under 0.05", "conduction_spin_splitting_meV": 0, "conduction_spin_splitting_coefficient_α_eV_Å": "under 0.05"}, "ground_state": {"method": "r²SCAN+rVV10", "program": "dft", "energy_above_hull_meV_per_atom": 231, "magnetic_order": "none"}, "notes_on_the_results": {"notes": ["Without the coupling, neither edge is a threefold level that lies clear of the other bands, so no split-off energy is given.", "Spins at the valence edge: the band's two branches lie within 1 meV of each other. Near the zone-boundary point k = (0, 1, 0.5) they have no splitting that is linear in k, or one with a coefficient under 0.05 eV Å.", "Spins at the conduction edge: the band's two branches lie within 1 meV of each other. Near the zone-boundary point k = (0.5, 0, 0.5) they have no splitting that is linear in k, or one with a coefficient under 0.05 eV Å.", "The remaining notes are on the crystal's structure and ground state.", "Its volume ends 7% smaller than in the measured structure from which it began. The calculation leaves out thermal and zero-point expansion."]}, "run_times": {"this_property": ["r²SCAN single point, 2 runs (22 atoms): 8 s (4×4×4 k-mesh) and 16 s (208 k-points) on 4 vCPUs (AMD EPYC).", "r²SCAN single point with band energies (22 atoms, 4×4×4 k-mesh, bands at 63 k-points): 7 s on 16 vCPUs (AMD EPYC).", "r²SCAN single point with band energies, 3 runs (22 atoms, 4×4×4 k-mesh): from 9 s (bands at 12 k-points) to 14 s (bands at 51 k-points) on 4 vCPUs (AMD EPYC), summing to 35 s.", "r²SCAN+SOC single point with band energies (22 atoms, 4×4×4 k-mesh, with a search for the band edges over many further k-points): 14 s on 16 vCPUs (AMD EPYC).", "Together these used 9.5 vCPU-minutes."]}}